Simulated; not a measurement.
{"formula": "Ti2AuGa3", "space_group": "Imm2", "property": "electric field gradients and quadrupole couplings", "method": {"name": "r²SCAN", "program": "dft", "known_error": "These runs use's own PAW data, which differ from the ground state's."}, "notes": ["The gradients are for atoms at rest. Vzz is the tensor's principal value of largest size. A coupling is the size of eQVzz/h, for the isotope's tabulated quadrupole moment Q (Stone, IAEA, INDC(NDS)-0833, 2021). A site's number counts its element's sites in the structure's order.", "Spin–orbit coupling is left out, which can move the gradients at and beside Au. In our tests it moved some heavy elements' by next to nothing, and Bi's in Bi₂Se₃ by over half."], "caution": "Some of these results are doubtful; see the notes after them.", "structure": {"cell": {"a": 4.337, "b": 5.881, "c": 7.464}, "sites": [["Ti", "4d", 0, 0.2471, 0], ["Au", "2a", 0, 0, 0.335], ["Ga", "2a", 0, 0, 0.6702], ["Ga", "2b", 0, 0.5, 0.3319], ["Ga", "2b", 0, 0.5, 0.6653]], "relaxed_in": "r²SCAN", "starting_structure": "a guess, made by putting other elements into a known structure and scaling its cell"}, "values": {"sites": {"Ti": {"Vzz_1e21_V_per_m2": -6.22, "asymmetry": 0.09, "isotope": "49Ti", "quadrupole_coupling_size_MHz": 37.2, "highest_NQR_line_MHz": 7.96}, "Au": {"Vzz_1e21_V_per_m2": 6.68, "asymmetry": 0.23, "Vzz_axis": "along b", "isotope": "197Au", "quadrupole_coupling_size_MHz": 88.3, "highest_NQR_line_MHz": 44.5}, "Ga1": {"Vzz_1e21_V_per_m2": -4.83, "asymmetry": 0.54, "isotope": "69Ga", "quadrupole_coupling_size_MHz": 20.0, "highest_NQR_line_MHz": 10.5}, "Ga2": {"Vzz_1e21_V_per_m2": 5.88, "asymmetry": 0.19, "isotope": "69Ga", "quadrupole_coupling_size_MHz": 24.3, "highest_NQR_line_MHz": 12.2}, "Ga3": {"Vzz_1e21_V_per_m2": 6.13, "asymmetry": 0.76, "isotope": "69Ga", "quadrupole_coupling_size_MHz": 25.4, "highest_NQR_line_MHz": 13.9}}}, "ground_state": {"method": "r²SCAN", "program": "dft", "energy_above_hull_meV_per_atom": 56, "magnetic_order": "none"}, "notes_on_the_results": {"notes": ["By Löwdin's projections in the DFT code, Au's d orbitals hold 9.52 electrons, and dxy + dx²−y² − (dxz + dyz)/2 − dz² is −0.07, with z along the axis of Vzz. These counts move charge from anions to cations, so they compare only between sites with like neighbours, and to about 0.03 electron. A positive imbalance makes Vzz more positive, but uneven p orbitals, which aren't counted, often outweigh it.", "The gradient at Au is less sure than the known error says. Those of linear gold(I) were 11 to 38% too small, and those of square-planar gold(III) up to 1.9 mm/s off, most of all where the measured one is near zero.", "At Ti, Ga1, Ga2 and Ga3, a coarser mesh of k-points may change the gradient by up to a quarter, or by 0.04 × 10²¹ V/m² where it is small.", "The remaining notes are on the crystal's structure and ground state.", "The crystal's relaxation began in space group Cm with 6 atoms in the primitive cell, and ended within 0.03 Å of the higher symmetry of space group Imm2."]}, "run_times": {"this_property": ["r²SCAN single point with electric field gradients (6 atoms, 4,356 k-points): 31 s on 16 vCPUs (Intel Xeon).", "r²SCAN single point with electric field gradients on a coarser k-mesh as a check (6 atoms, 2,112 k-points): 2.0 min on 4 vCPUs (Intel Xeon).", "r²SCAN single point (6 atoms, 972 k-points): 58 s on 4 vCPUs (AMD EPYC).", "Together these used 20 vCPU-minutes."]}}